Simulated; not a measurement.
{"formula": "Rh5Zn2InB2", "space_group": "P4/mbm", "property": "Bader charges", "method": {"name": "r²SCAN, with Bader's analysis of the density", "program": "our DFT code", "known_error": "In our tests on over 100 crystals, our DFT code's and VASP's mean charges of an element differed by 0.01 e in the median, and by about 0.3 e at most, in perchlorates, where our DFT code's match a calculation with all the electrons."}, "notes": ["Sites are numbered by element in the order of the structure's list, and are given only where an element's atoms differ by 0.05 e or more.", "A Bader charge is not an oxidation state: in a salt it's usually smaller, and in an alloy it also counts how the atoms share the space.", "Our own script averages the atoms' charges, and gives any maximum of the density on a bond between two like atoms of a non-metal or metalloid to those atoms.", "Electrons between the atoms, as in an electride, count as an atom's unless the density has a maximum there."], "structure": {"cell": {"a": 9.497, "c": 2.908}, "sites": [["Rh", "2c", 0, 0.5, 0.5], ["Rh", "8j", 0.0732, 0.2231, 0.5], ["Zn", "4g", 0.1778, 0.6778, 0], ["In", "2a", 0, 0, 0], ["B", "4g", 0.3762, 0.8762, 0]], "relaxed_in": "r²SCAN", "starting_structure": "a calculated one from the Alexandria database"}, "values": {"mean_charges_e": {"Rh": -0.43, "Zn": 0.65, "In": 0.56, "B": 0.14}, "charges_of_unlike_sites_e": {"Rh1": -0.3, "Rh2": -0.46}, "mean_basin_volumes_Å3": {"Rh": 16.0, "Zn": 11.8, "In": 14.3, "B": 6.6}}, "ground_state": {"method": "r²SCAN", "program": "our DFT code", "energy_above_hull_meV_per_atom": 83, "magnetic_order": "none"}, "run_times": {"this_property": ["Our DFT code, r²SCAN single point with Bader charges (20 atoms, 324 k-points): 34 s on 16 vCPUs (Intel Xeon)."]}}